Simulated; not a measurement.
{"formula": "PaI2Br", "space_group": "Imm2", "property": "relaxed structure and formation energy", "method": {"name": "r²SCAN+rVV10", "program": "dft", "known_error": "On compounds of Pa to Cm in our tests, with or without rVV10, it missed over 50 measured formation enthalpies by 0.07 to 0.08 eV per atom and 147 volumes by 2.2% on average. Its competing phases and elements may have used any of our builds. Put on one zero, their energies agreed within 0.13 meV per atom in nine of ten, but about one magnetic run in fifty ended in another state."}, "notes": ["The values with spin–orbit coupling rest on a further run, with no atom moved and the spins started along c. All the others leave it out. With Pa to Cm we haven't tested the coupling's effect on the formation energy against measurement, and it can differ much between functionals and between programs.", "The hull is built from a list of measured and predicted phases of these elements, in the same method. Most of those were relaxed by a learned potential and then loosely by DFT, which in a few left the potential's cell as it was.", "In our tests the cohesive energies of Th to Cm missed by up to 1 eV per atom.", "Our list of phases has no other structure of this formula, so none was compared.", "Few compounds of Pa have been made, so a missing competing phase is likelier than usual.", "A partly filled 5f shell has several states in r²SCAN, and a calculation can end in one that is up to 0.1 eV per atom above the lowest, with another gap and another ranking of the magnetic orders.", "The moments on protactinium are the spins alone, without the orbital moment, which opposes the spin and is usually as large or larger. The real moments on protactinium, and their order, may be quite different, or they may vanish.", "Protactinium has no stable isotope, so this crystal is radioactive.", "Its gap is called direct or indirect in the zone of the magnetic cell, which is twice as large as the crystal's primitive cell and folds its bands. r²SCAN puts the filled 5f levels of protactinium too high and the empty ones too low, so the real gap may be much wider than r²SCAN's, as it was by 1.5 to 2 eV in our tests of three dioxides.", "Its two gaps alone don't show whether spin–orbit coupling has inverted the bands.", "With spin–orbit coupling a gap in r²SCAN+rVV10 is usually too narrow, unless the bands are inverted, so it needn't be nearer the real one than the gap without.", "r²SCAN+rVV10 can choose the wrong magnetic order, or give one to a crystal that really has none."], "values": {"formation_energy_eV_per_atom": -1.254, "energy_above_hull_meV_per_atom": 37, "cohesive_energy_eV_per_atom": 4.07, "band_gap_eV": 0.65, "gap_is_direct": false, "least_direct_gap_eV": 0.69, "density_g_per_cm3": 6.25, "volume_Å3_per_atom": 37.51, "magnetic_order": "antiferromagnetic", "kind_of_order_is_decided_in_this_method": true, "net_moment_μB_per_formula_unit": 0.0, "formation_energy_with_spin_orbit_eV_per_atom": -1.181, "band_gap_with_spin_orbit_eV": 0.31, "dimensions_of_bonding": 1, "is_polar": true, "nearest_neighbours_Å": {"Pa–Br": 2.92, "Pa–I": 3.13}, "neighbours": {"Pa": "2 Br at 2.92 Å, 6 I (4 at 3.13 and 2 at 4.07 Å) and 2 Pa at 3.91 Å", "I": "3 Pa (2 at 3.13 and 1 at 4.07 Å, the nearest two 77° apart)", "Br": "2 Pa at 2.92 Å (84° apart)"}, "lowest_mixture_of_other_formulas": [{"formula": "PaI3", "space_group": "Cmcm", "share_of_atoms": 0.667, "formation_energy_eV_per_atom": -1.118, "structure_is_by_analogy": true}, {"formula": "PaBr3", "space_group": "Cmcm", "share_of_atoms": 0.333, "formation_energy_eV_per_atom": -1.637, "structure_is_by_analogy": true}], "energy_above_that_mixture_meV_per_atom": 37}, "structure": {"cell": {"a": 3.914, "b": 11.015, "c": 6.959}, "sites": [["Pa", "2a", 0, 0, 0], ["I", "4d", 0, 0.3144, 0.3083], ["Br", "2b", 0, 0.5, 0.8109]], "relaxed_in": "r²SCAN+rVV10", "before_relaxation": {"source": "a calculated one from the Alexandria database", "space_group": "Imm2", "cell": {"a": 3.892, "b": 12.094, "c": 7.581}, "sites": [["Pa", "2a", 0, 0, 0], ["I", "4d", 0, 0.3284, 0.3315], ["Br", "2b", 0, 0.5, 0.7878]]}}, "notes_on_the_results": {"notes": ["DFT reaches this structure both by itself and after a learned potential has taken the relaxation's first steps. No distortion of lower symmetry was looked for, except any that an order of spins or orbitals brings, so the crystal may be unstable against one.", "Through its 6 I and 2 Br, Pa shares faces with 2 Pa, and corners with 8 Pa.", "The strongest bonds, judged by their lengths, form chains, and the shortest contact between those is I–Br at 3.98 Å.", "The formation energy is relative to tetragonal Pa, solid I₂ and solid Br₂."]}, "run_times": {"relaxation_and_ground_state": ["The learned potential PET-MAD, first guess at the structure, which DFT may not use (4 atoms): 13 s on 4 vCPUs (AMD EPYC).", "r²SCAN+rVV10 single point, 14 runs: from 8 s (4 atoms, 80 k-points, light settings) to 36 s (4 atoms, 360 k-points, spin-polarised) on 4 vCPUs (Intel Xeon), summing to 4.8 min.", "r²SCAN+rVV10 single point, 4 runs (spin-polarised, light settings): from 10 s (8 atoms, 64 k-points) to 45 s (16 atoms, 40 k-points) on 16 vCPUs (Intel Xeon), summing to 86 s.", "r²SCAN+rVV10 relaxation, 3 runs (spin-polarised): from 15 s (4 atoms, 288 k-points, 2 steps) to 43 s (8 atoms, 144 k-points, 5 steps) on 16 vCPUs (Intel Xeon), summing to 89 s.", "r²SCAN+rVV10 relaxation, 2 runs (4 atoms, spin-polarised): 16 s (72 k-points, 2 steps) and 25 s (48 k-points, 5 steps) on 4 vCPUs (Intel Xeon).", "r²SCAN+rVV10 single point with band energies, 2 runs (8 atoms, 144 k-points, spin-polarised): 22 s (bands at 12 k-points) and 36 s (bands at 84 k-points) on 16 vCPUs (Intel Xeon).", "r²SCAN+rVV10 single point with band energies (8 atoms, 40 k-points, bands at 11 k-points, spin-polarised): 33 s on 4 vCPUs (Intel Xeon).", "r²SCAN+rVV10+SOC single point with band energies, 2 runs (8 atoms, 40 k-points): 32 s (with a search for the band edges over many further k-points) and 41 s (bands at 11 k-points) on 16 vCPUs (Intel Xeon).", "Together these used 1.8 vCPU-hours."]}}